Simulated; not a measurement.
{"formula": "LaAg2GeSi", "space_group": "I4mm", "property": "optical response and colour of a metal", "method": {"name": "r²SCAN", "program": "dft", "known_error": "In our tests on 21 metals, its reflectance near 633 nm missed the measured one by 4 percentage points in the median, but by 19 to 28 in copper, TiN and AuAl₂, and in an earlier test by 38 in VN."}, "notes": ["The spectrum is that of independent particles, without local fields or spin–orbit coupling. The free electrons' damping isn't calculated, but taken as 0.1 eV. The transitions between bands are smeared by 0.1 eV, and their lifetimes, which would smooth peaks and dips, are left out.", "A reflectance is a flat surface's at normal incidence, and the colour is that of its mirror reflection in daylight. They and ε are means over polarisations. The film is free-standing and has that mean ε, and the sunlight is AM1.5G. The sphere is far smaller than the wavelength, and a value for a range is a mean over photon energy. The dip is the lowest clear local minimum from 390 to 750 nm, and its place is only rough.", "r²SCAN puts the filled d bands of Ag too high, so any transitions from them begin too low, in a true metal by some tenths of an eV. r²SCAN misplaces the f levels of La, so the transitions from or to them are unreliable.", "The lowest plasmon is taken as the first energy at which ε₁ rises through zero with an ε₂ under 2, or under 5 if that zero is sharp. The strongest peak of energy loss can lie far higher. Over 8 eV ε₁ often grazes zero, so the plasmon can be many eV wide, and another zero could have counted. Its energy hasn't been tested against measurement."], "structure": {"cell": {"a": 4.336, "c": 10.809}, "sites": [["La", "2a", 0, 0, 0], ["Ag", "4b", 0, 0.5, 0.2462], ["Ge", "2a", 0, 0, 0.3936], ["Si", "2a", 0, 0, 0.6151]], "relaxed_in": "r²SCAN", "starting_structure": "a calculated one from the Open Quantum Materials Database"}, "values": {"unscreened_plasma_energy_of_free_electrons_eV": 4.24, "least_unscreened_plasma_energy_over_polarisations_eV": 4.05, "polarisation_of_plasmon_and_onset": "none, as they are those of the mean ε", "lowest_plasmon_eV": 13.13, "interband_onset_eV": null, "reflectance_percent": {"450 nm": 49, "550 nm": 47, "633 nm": 43, "650 nm": 43}, "permittivity_at_633_nm": {"ε1": 4.3, "ε2": 14}, "dip_in_reflectance": {"wavelength_nm": 650, "reflectance_percent": 43}, "interband_ε2": {"0.5 eV": 5.0, "0.75 eV": 34, "1 eV": 35, "1.25 eV": 23, "1.5 eV": 16, "2 eV": 14, "3 eV": 14, "5 eV": 8.3}, "colour_CIELAB": {"L*": 74, "a*": -2, "b*": -2, "C*": 3}, "sunlight_absorbed_by_an_opaque_piece_percent": 48, "daylight_through_a_10_nm_film_percent": 29, "width_of_hyperbolic_range_eV": 0.0, "absorption_of_a_small_sphere_in_water_um2_per_um3": {"400 to 700 nm": 14, "700 to 1350 nm": 7.6}, "mean_interband_ε2_from_800_to_2500_nm": 25}, "ground_state": {"method": "r²SCAN", "program": "dft", "energy_above_hull_meV_per_atom": 0, "magnetic_order": "none"}, "notes_on_the_results": {"notes": ["The free electrons' plasma energy is 4.24 eV (4.3 across c and 4.1 along c). The mean ε₁ first rises through zero at 0.60 eV, but with an ε₂ of 22 that is too damped to count as a plasmon. The lowest zero that is sharp, or has little loss, is the plasmon at 13.13 eV.", "Up to 8 eV, the mean ε₂ of the transitions between bands has a local peak of 41 at 0.9 eV. It is already over 1 at 0.3 eV, the lowest energy that is looked at, so no onset is given. A clear window, in which it stays under 1 just above the plasmon, is looked for only where the plasmon lies under 5 eV.", "At 633 nm, by axis, ε is 7.2 + 11i across c and −1.5 + 19i along c. Depending on the polarisation, it reflects 38% across c and 55% along c, a contrast of 17 points.", "The absorption of a small sphere of it in water has no strong, clear peak between 0.5 and 5 eV, but rises to 55 μm² per μm³ by 5 eV. The sphere's plasmon needs ε₁ near −3.5 and a small ε₂.", "From 1.52 eV to 3.23 eV, ε₁ is negative for one polarisation and positive for another, and that is the widest of several such stretches. But to count as hyperbolic it has to be larger in size than ε₂ in both, and no such range is 0.05 eV wide. Within that stretch it comes nearest at 2.76 eV, where ε is 4.5 + 17i across c and −3.5 + 13i along c."]}, "run_times": {"this_property": ["r²SCAN single point with independent-particle optics (5 atoms, 576 k-points, 42 empty bands, k·p interpolation between the k-points): 6.0 min on 4 vCPUs (AMD EPYC)."]}}